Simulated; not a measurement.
{"formula": "Mg7TiH16", "space_group": "Fm-3m", "property": "relaxed structure and formation energy", "method": {"name": "r²SCAN", "program": "dft", "known_error": "On compounds other than oxides and halides in our tests, it missed measured formation enthalpies by 0.06 eV per atom and volumes by 1.6% on average. Its competing phases and elements may have used one too. Put on one zero, their energies agreed within 0.13 meV per atom in nine of ten, but about one magnetic run in fifty ended in another state."}, "notes": ["A learned potential took the relaxation's first steps, and DFT finished it. No distortion of lower symmetry was looked for, except any that an order of spins or orbitals brings, so the crystal may be unstable against one.", "The hull is built from a list of measured and predicted phases of these elements, in the same method. Most of those were relaxed by a learned potential and then loosely by DFT, which in a few left the potential's cell as it was.", "In our tests the cohesive energies of 22 transition metals missed by 0.4 eV per atom on average, and a compound carries its elements' errors in proportion.", "The states at the Fermi level are averaged over about 0.1 eV.", "The formation energy leaves out zero-point energy, which matters with so much hydrogen.", "A label such as Mg1 counts that element's sites, in the structure's order.", "The formation energy is relative to hcp Mg, ω-Ti (lower in r²SCAN than its usual form) and H₂ molecules.", "Our list of phases has no other structure of this formula, so none was compared.", "r²SCAN can give a metal moments that are too large, or that the real one lacks, and can choose the wrong order."], "structure": {"cell": {"a": 9.353}, "sites": [["Mg", "4a", 0, 0, 0], ["Mg", "24d", 0, 0.25, 0.25], ["Ti", "4b", 0.5, 0.5, 0.5], ["H", "32f", 0.1267, 0.1267, 0.1267], ["H", "32f", 0.3793, 0.3793, 0.3793]], "relaxed_in": "r²SCAN", "before_relaxation": {"source": "a calculated one from the Materials Project", "space_group": "Fm-3m", "cell": {"a": 9.418}, "sites": [["Mg", "4a", 0, 0, 0], ["Mg", "24d", 0, 0.25, 0.25], ["Ti", "4b", 0.5, 0.5, 0.5], ["H", "32f", 0.1278, 0.1278, 0.1278], ["H", "32f", 0.3806, 0.3806, 0.3806]]}}, "values": {"formation_energy_eV_per_atom": -0.218, "energy_above_hull_meV_per_atom": 82, "cohesive_energy_eV_per_atom": 2.47, "band_gap_eV": 0.0, "states_at_fermi_level_per_eV_per_atom": 0.03, "unenhanced_sommerfeld_coefficient_mJ_per_K2_per_mol_of_atoms": 0.08, "density_g_per_cm3": 1.9, "volume_Å3_per_atom": 8.52, "magnetic_order": "antiferromagnetic", "kind_of_order_is_decided_in_this_method": true, "net_moment_μB_per_formula_unit": 0.0, "dimensions_of_bonding": 3, "is_polar": false, "nearest_neighbours_Å": {"Ti–H": 1.95, "Mg–H": 2.02}, "neighbours": {"Mg1": "8 H at 2.05 Å [MgH₈ cube]", "Mg2": "8 H (4 at 2.02 and 4 at 2.05 Å) [MgH₈ cube]", "Ti": "8 H at 1.95 Å [TiH₈ cube]", "H1": "4 Mg (3 at 2.02 and 1 at 2.05 Å)", "H2": "1 Ti at 1.95 Å and 3 Mg at 2.05 Å"}, "shortest_distances_of_other_pairs_Å": {"Mg–Mg": 3.31, "Mg–Ti": 3.31}, "lowest_mixture_of_other_formulas": [{"formula": "MgH2", "space_group": "P4_2/mnm", "share_of_atoms": 0.875, "formation_energy_eV_per_atom": -0.265, "structure_is_from": "the Materials Project"}, {"formula": "TiH2", "space_group": "I4/mmm", "share_of_atoms": 0.125, "formation_energy_eV_per_atom": -0.544, "structure_is_from": "the Materials Project"}], "energy_above_that_mixture_meV_per_atom": 82}, "notes_on_the_results": {"notes": ["Through its 8 H, Mg1 shares edges with 12 Mg. Through its 8 H, Mg2 shares edges with 10 Mg and 2 Ti. Through its 8 H, Ti shares edges with 12 Mg.", "The relaxed crystal is itself among the listed phases, one from the Materials Project, and the Materials Project or the COD lists a sample in its space group.", "It has no gap, as the valence and conduction bands overlap, by at least 0.48 eV."]}, "run_times": {"relaxation_and_ground_state": ["The learned potential PET-MAD, first guess at the structure, which DFT may not use (24 atoms): 13 s on 4 vCPUs (Intel Xeon).", "r²SCAN single point, 3 runs (24 atoms): from 8 s (6×6×6 k-mesh, light settings) to 13 s (6×6×6 k-mesh, spin-polarised, light settings) on 4 vCPUs (AMD EPYC), summing to 30 s.", "r²SCAN single point, 5 runs (spin-polarised): from 8 s (48 atoms, 108 k-points, light settings) to 21 s (48 atoms, 512 k-points) on 16 vCPUs (AMD EPYC), summing to 65 s.", "r²SCAN relaxation, 2 runs (spin-polarised): 10 s (24 atoms, 6×6×6 k-mesh, 5 steps) and 45 s (48 atoms, 512 k-points, 4 steps) on 16 vCPUs (AMD EPYC).", "r²SCAN single point with band energies, 3 runs (48 atoms, 512 k-points, spin-polarised): from 30 s (bands at 22 k-points) to 51 s (bands at 78 k-points) on 16 vCPUs (AMD EPYC), summing to 2.0 min.", "Together these used 67 vCPU-minutes."]}}